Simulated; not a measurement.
{"formula": "TiO2", "space_group": "P4_2/mnm", "property": "point defect", "of": {"defect": "Al on Ti's site"}, "method": {"name": "r²SCAN supercell at one k-point, searched from several starting structures in PBEsol, corrected for its size, and set against HSE06's band edges, with the energies of the states that are stable or nearly so from a larger supercell of 192 atoms", "program": "VASP 6.6.1, with our DFT code for the band edges and the permittivity, and pydefect 0.10.1 for the correction", "known_error": "Twenty-four acceptors' levels were 0.26 eV from measured ones on average, and mostly too deep; formation energies were 0.5 eV off for Schottky and Frenkel pairs, nearly all in halides, and a like calculation of neutral oxygen vacancies was 0.8 eV off; those tests had no larger supercell, with which 21 acceptors' error fell from 0.22 to 0.16 eV."}, "notes": ["Charges from +1 to −1 were calculated, in a supercell of 78 atoms whose images lie 9.7 Å apart. There, at one mean-value k-point, away from Γ, VASP relaxed eleven defect structures with PBEsol, and then, with r²SCAN, the best at each charge that the defect held. A relaxation stops, often at its first step in the second functional, once it is predicted to gain under 4 meV more in the first or 8 meV in the second, and that gain is counted. One that runs out of steps may have up to 50 meV left. The size correction (after Kumagai and Oba) uses a static permittivity of over 200.", "This Al has no valence electron left to give once the defect's charge is −1, so at +1 the further holes are on the host's atoms, some of which may have formed a new bond. Only the nearest neighbours are listed, so longer bonds may be left out. In such a compound of Ti, HSE06's gap may be too wide as well as too narrow, and the levels' depths err with it. The edges' error also passes into the formation energies of charged states, and of those with a shallow or localised carrier.", "The remaining notes are on the crystal's structure and ground state.", "A real form can lie above another if it is made at high pressure or temperature. DFT can also misrank two forms, as r²SCAN puts rutile above anatase, and hcp Co above bcc.", "The gap in r²SCAN is typically 20 to 30% too narrow, by our tests."], "caution": "Some of these results are doubtful; see the notes after them.", "structure": {"cell": {"a": 4.597, "c": 2.954}, "sites": [["Ti", "2a", 0, 0, 0], ["O", "4f", 0.3046, 0.3046, 0]], "relaxed_in": "r²SCAN", "starting_structure": "a measured one from the Crystallography Open Database"}, "values": {"host_band_gap_eV": 3.38, "stable_charges": [-1], "further_charges_may_be_stable": true, "transition_levels": [], "formation_energy_with_fermi_level_at_valence_band_top_eV": {"-1": 1.93}, "formation_energy_with_fermi_level_in_mid_gap_eV": 0.24, "growth_for_these_energies": {"favours_the_defect": "most", "chemical_potentials_from_elements_at_0_K_eV": {"Al": -6.62, "Ti": -7.74}, "in_equilibrium_with": ["O₂ gas at 1000 K and 1 bar", "solid Al₂O₃ from the Materials Project"]}}, "ground_state": {"method": "r²SCAN", "program": "our DFT code", "energy_above_hull_meV_per_atom": 14, "magnetic_order": "none"}, "notes_on_the_results": {"notes": ["Aligned by the mean electrostatic potential, HSE06's valence-band top lies 0.62 eV below r²SCAN's, and its conduction-band bottom 0.57 eV above r²SCAN's, whose gap is 2.19 eV with the supercell's settings. Unless it is said below, a deep level stays put while those edges move, so its depth changes by that edge's shift.", "With r²SCAN, VASP also relaxed the states that are stable or nearly so in a larger supercell, of 192 atoms whose images lie 13.0 Å apart, and corrected them likewise. That changed their energies by +0.06 eV at +1, 0.00 eV at 0 with the hole trapped and +0.04 eV at −1. The results include those changes, while the structures, the relaxation that follows a capture and any other state's energy are the first cell's. Counting from the valence-band top, the first cell alone gave (+1/−1) at 0.22 eV. Not all of that is settled.", "At a charge of −1, it has 6 O at 1.91 to 1.95 Å, where Ti had 6 O at 1.95 to 1.98 Å. At a charge of +1, it has 6 O at 1.80 to 1.94 Å, where Ti had 6 O at 1.95 to 1.98 Å, and one O atom has moved 0.8 Å off its site.", "The following capture's numbers are only for information, and aren't settled, since the energy of one of its two charges isn't. At a charge of 0 the defect can capture an electron from the conduction-band bottom, which frees 3.20 eV. The atoms then move, by 2.2 amu^½ Å in mass-weighted distance, and give 1.04 eV to phonons, so the emission peaks at 2.15 eV. Of that relaxation, 0.29 eV is the correction for the cell's size, mostly for the ions' polarisation beyond it. The motion and its forces are only those within the cell. By the forces that set off that motion, the phonons' mean energy is 58 meV, and so the Huang–Rhys factor is 18. That makes the band 0.58 eV wide at half its height in the cold, and 0.64 eV at 300 K. The two states' parabolas cross 1.1 eV up, which is the classical barrier to capture without light. Any error in HSE06's gap passes into these energies. This capture is at the level (0/−1), 0.19 eV above the valence-band top and 3.20 eV below the conduction-band bottom. That isn't among the levels above, since the state at a charge of 0 misses being stable by 0.03 eV where it comes nearest. In that state the hole traps itself. 66% of its orbital is on one O. The O's bond to Al, of 1.91 Å, hardly changes, and its 2 bonds to Ti, of 1.91 to 1.94 Å, lengthen by 0.20 Å.", "At a charge of +1, but for the move of the valence-band top to HSE06's, holes are bound hardly more deeply than in the perfect crystal, if at all, and may lie on the host. So that charge isn't counted. Whether a charge more positive than −1 is stable isn't known, since that turns on an energy that this method can't give.", "These numbers aren't settled, and are only for information. With the Fermi level at the valence-band top, the formation energy came out at 1.50 eV at a charge of +1 and 1.75 eV at 0. Counted from the valence-band top, the runs put the level (+1/−1) at 0.22 eV.", "O₂ is taken as no richer than at 1000 K and 1 bar, and all else is at 0 K. With the Fermi level less than 1.45 eV below the conduction-band bottom its energy is below zero, so it would form until it had pushed the Fermi level back.", "The remaining notes are on the crystal's structure and ground state.", "The crystal lies 14 meV per atom above another structure of this formula, a measured one (COD 7206075) in space group I4_1/amd."]}, "run_times": {"this_property": ["Our DFT code, r²SCAN single point (6 atoms, 144 k-points): 5 s on 4 vCPUs (AMD EPYC).", "Our DFT code, HSE06 single point with band energies (6 atoms, 200 k-points, bands at 3 k-points): 17 s on 16 vCPUs (AMD EPYC).", "Our DFT code, r²SCAN single point with band energies (6 atoms, 490 k-points, bands at 4 k-points): 9 s on 4 vCPUs (Intel Xeon).", "Our DFT code, r²SCAN DFPT Γ-point phonons, permittivity and Born charges with their ground state (6 atoms, 216 k-points, 216-point k-mesh for the density and further k-points of its own for the field's response): 23 s on 4 vCPUs (AMD EPYC).", "Our DFT code, r²SCAN DFPT Γ-point phonons with their ground state (6 atoms, 882 k-points): 14 s on 16 vCPUs (AMD EPYC).", "pydefect, finite-size charge corrections, 17 runs: 2 to 5 s each on 4 vCPUs (Intel Xeon), summing to 43 s.", "Its runs, timed or not, include those on the perfect crystal, and any on an element, but not those behind its hull of competing phases."]}}